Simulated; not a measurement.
{"formula": "ZrGeTe4", "space_group": "Cmc2_1", "property": "the band gap in LAK, TASK, mTASK or HLE17, semilocal stand-ins for a hybrid", "method": {"name": "a meta-GGA made for gaps, starting from the crystal as relaxed in r²SCAN+rVV10", "program": "VASP 6.6.1", "settings": {"functional": "HLE17"}, "run_in": "HLE17", "in_general": "Each meta-GGA is self-consistent on the ground state's structure and magnetic order, without spin–orbit coupling. Against measured gaps, our mean signed errors for s–p semiconductors and for insulators over 4.5 eV were: TASK +0.1 and −0.5 eV, mTASK +0.4 and +0.5, LAK −0.2 and −2.4, HLE17 −0.3 and −1.7, and r²SCAN −0.6 and −2.5. All were low for oxides with empty d shells, and TASK averaged −0.7 in oxides and fluorides. VASP gives the levels, and our own scripts find the band edges. Any check in GPAW calls Libxc through a wrapper of our own for LAK and HLE17, and makes some of its PAW files afresh.", "caveats": ["HLE17's authors scaled its exchange and correlation empirically, partly to match semiconductors' measured band gaps, and this crystal may have been among those used."]}, "values": {"band_gap_in_HLE17_in_eV": 0.61, "excess_of_the_least_direct_gap_over_the_band_gap_in_HLE17_in_eV": 0.08}, "structure": {"cell": {"a": 4.007, "b": 16.194, "c": 11.078}, "sites": [["Zr", "4a", 0, 0.1529, 0], ["Ge", "4a", 0, 0.2716, 0.1911], ["Te", "4a", 0, 0.1208, 0.7264], ["Te", "4a", 0, 0.2217, 0.4233], ["Te", "4a", 0, 0.3994, 0.6859], ["Te", "4a", 0, 0.4815, 0.4698]], "relaxed_in": "r²SCAN+rVV10", "starting_structure": "a measured one from the Crystallography Open Database"}, "notes_on_the_results": {"notes": ["Band gap in HLE17, by VASP, on the structure that r²SCAN+rVV10 gave: 0.61 eV, indirect, from the zone-boundary point k = (0, 1, 0) to the zone-boundary point k = (0, 0, 0.5). The least direct gap is 0.70 eV, at the zone-boundary point k = (0, 1, 0). Here k is in the reciprocal axes of the conventional cell.", "Band gap in r²SCAN+rVV10 itself, by our DFT code in the ground state: 0.46 eV, indirect, from the zone-boundary point k = (0, 1, 0) to the zone-boundary point k = (0, 0, 0.5)."]}, "run_times": {"this_calculation": ["VASP, HLE17 ground state and band-edge search (12 atoms, 81 k-points): 5.5 min on 16 vCPUs (Intel Xeon)."]}}